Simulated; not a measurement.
{"formula": "Cu2UO2(PO4)2", "space_group": "C2/m", "property": "infrared spectrum", "method": {"name": "r²SCAN, from the harmonic vibrations at Γ and the Born charges, with those charges from Berry phases, and with the electronic permittivity in HSE06", "program": "dft", "known_error": "In our tests of r²SCAN on 200 measured infrared and Raman lines of 41 crystals, half of the frequencies were within 1.6% and nine in ten within 7%, soft ones worst, but no intensity was compared with a measurement; none of those tests was on a magnet."}, "notes": ["In our tests HSE06's electronic permittivity was 5% below the measured one in MnO, and 7 to 25% below PBEsol+U's in four oxides.", "By symmetry, the optical modes are 11Ag + 7Bg, seen in Raman spectra alone; and 10Au + 14Bu, seen in infrared spectra alone.", "Only a few kinds of bond are examined in naming a mode's motion, so it may also stretch others.", "The lines are at their harmonic, transverse frequencies. Stability away from Γ wasn't calculated. Intensities are areas, averaged over directions and for a mole of the formula as it's written. A relative one has the largest as 100, and is null where symmetry forbids the line. Brackets give the direction of the field that is absorbed. Only the main shares of the kinetic energy are given.", "The values leave out spin–orbit coupling.", "The remaining notes are on the crystal's structure and ground state.", "r²SCAN can choose the wrong magnetic order, or give one to a crystal that really has none."], "caution": "The crystal's structure or ground state is in some doubt; see the notes after the results.", "values": {"infrared_active_lines": 24, "strongest_line_cm-1": 1084, "its_intensity_km_per_mol": 3630, "total_intensity_km_per_mol": 13453, "highest_polar_longitudinal_frequency_cm-1": 1216, "lines": [{"frequency_cm-1": 62, "symmetry": "Au (∥ b)", "relative_intensity": 0, "raman_active": false, "kinetic_energy": "Cu 76%, O 16%"}, {"frequency_cm-1": 74, "symmetry": "Bu (⊥ b)", "relative_intensity": 0, "raman_active": false, "kinetic_energy": "O 40%, U 30%, Cu 26%"}, {"frequency_cm-1": 87, "symmetry": "Bg", "relative_intensity": null, "raman_active": true, "kinetic_energy": "O 94%", "motion": "turns PO₄ groups"}, {"frequency_cm-1": 110, "symmetry": "Ag", "relative_intensity": null, "raman_active": true, "kinetic_energy": "O 84%, P 16%"}, {"frequency_cm-1": 118, "symmetry": "Bu (⊥ b)", "relative_intensity": 2, "raman_active": false, "kinetic_energy": "Cu 60%, U 25%"}, {"frequency_cm-1": 123, "symmetry": "Au (∥ b)", "relative_intensity": 0, "raman_active": false, "kinetic_energy": "Cu 59%, O 29%"}, {"frequency_cm-1": 142, "symmetry": "Ag", "relative_intensity": null, "raman_active": true, "kinetic_energy": "O 95%", "motion": "turns PO₄ groups"}, {"frequency_cm-1": 159, "symmetry": "Au (∥ b)", "relative_intensity": 1, "raman_active": false, "kinetic_energy": "O 69%"}, {"frequency_cm-1": 165, "symmetry": "Bg", "relative_intensity": null, "raman_active": true, "kinetic_energy": "O 97%"}, {"frequency_cm-1": 178, "symmetry": "Bu (⊥ b)", "relative_intensity": 1, "raman_active": false, "kinetic_energy": "O 56%, Cu 18%"}, {"frequency_cm-1": 186, "symmetry": "Au (∥ b)", "relative_intensity": 0, "raman_active": false, "kinetic_energy": "Cu 74%, O 21%"}, {"frequency_cm-1": 218, "symmetry": "Bu (⊥ b)", "relative_intensity": 11, "raman_active": false, "kinetic_energy": "O 55%, U 32%"}, {"frequency_cm-1": 241, "symmetry": "Ag", "relative_intensity": null, "raman_active": true, "kinetic_energy": "O 75%, P 25%", "motion": "shifts PO₄ groups"}, {"frequency_cm-1": 249, "symmetry": "Au (∥ b)", "relative_intensity": 5, "raman_active": false, "kinetic_energy": "O 79%, U 15%"}, {"frequency_cm-1": 252, "symmetry": "Bg", "relative_intensity": null, "raman_active": true, "kinetic_energy": "O 98%", "motion": "turns PO₄ groups"}, {"frequency_cm-1": 261, "symmetry": "Ag", "relative_intensity": null, "raman_active": true, "kinetic_energy": "O 89%"}, {"frequency_cm-1": 270, "symmetry": "Bu (⊥ b)", "relative_intensity": 2, "raman_active": false, "kinetic_energy": "O 94%"}, {"frequency_cm-1": 279, "symmetry": "Au (∥ b)", "relative_intensity": 0, "raman_active": false, "kinetic_energy": "O 79%, Cu 19%"}, {"frequency_cm-1": 305, "symmetry": "Bu (⊥ b)", "relative_intensity": 8, "raman_active": false, "kinetic_energy": "Cu 75%, O 24%"}, {"frequency_cm-1": 318, "symmetry": "Bu (⊥ b)", "relative_intensity": 10, "raman_active": false, "kinetic_energy": "Cu 55%, O 40%"}, {"frequency_cm-1": 340, "symmetry": "Bg", "relative_intensity": null, "raman_active": true, "kinetic_energy": "O 73%, P 27%", "motion": "shifts PO₄ groups"}, {"frequency_cm-1": 367, "symmetry": "Ag", "relative_intensity": null, "raman_active": true, "kinetic_energy": "O 100%", "motion": "bends PO₄ groups"}, {"frequency_cm-1": 373, "symmetry": "Au (∥ b)", "relative_intensity": 20, "raman_active": false, "kinetic_energy": "O 50%, Cu 25%, P 19%"}, {"frequency_cm-1": 382, "symmetry": "Bu (⊥ b)", "relative_intensity": 0, "raman_active": false, "kinetic_energy": "O 96%", "motion": "bends PO₄ groups"}, {"frequency_cm-1": 455, "symmetry": "Bg", "relative_intensity": null, "raman_active": true, "kinetic_energy": "O 100%", "motion": "bends PO₄ groups"}, {"frequency_cm-1": 524, "symmetry": "Ag", "relative_intensity": null, "raman_active": true, "kinetic_energy": "O 66%, P 34%", "motion": "bends PO₄ groups"}, {"frequency_cm-1": 529, "symmetry": "Au (∥ b)", "relative_intensity": 1, "raman_active": false, "kinetic_energy": "O 96%", "motion": "bends PO₄ groups"}, {"frequency_cm-1": 536, "symmetry": "Bu (⊥ b)", "relative_intensity": 5, "raman_active": false, "kinetic_energy": "O 53%, P 40%", "motion": "bends PO₄ groups"}, {"frequency_cm-1": 561, "symmetry": "Bu (⊥ b)", "relative_intensity": 5, "raman_active": false, "kinetic_energy": "O 59%, P 35%", "motion": "bends PO₄ groups"}, {"frequency_cm-1": 567, "symmetry": "Ag", "relative_intensity": null, "raman_active": true, "kinetic_energy": "O 66%, P 34%", "motion": "bends PO₄ groups"}, {"frequency_cm-1": 633, "symmetry": "Au (∥ b)", "relative_intensity": 7, "raman_active": false, "kinetic_energy": "O 76%, P 18%", "motion": "bends PO₄ groups"}, {"frequency_cm-1": 643, "symmetry": "Bg", "relative_intensity": null, "raman_active": true, "kinetic_energy": "O 82%, P 18%", "motion": "bends PO₄ groups"}, {"frequency_cm-1": 770, "symmetry": "Ag", "relative_intensity": null, "raman_active": true, "kinetic_energy": "O 97%", "motion": "stretches U–O"}, {"frequency_cm-1": 846, "symmetry": "Bu (⊥ b)", "relative_intensity": 43, "raman_active": false, "kinetic_energy": "O 87%", "motion": "stretches U–O"}, {"frequency_cm-1": 910, "symmetry": "Ag", "relative_intensity": null, "raman_active": true, "kinetic_energy": "O 61%, P 39%", "motion": "stretches P–O antisymmetrically"}, {"frequency_cm-1": 923, "symmetry": "Bu (⊥ b)", "relative_intensity": 72, "raman_active": false, "kinetic_energy": "O 63%, P 37%", "motion": "stretches P–O antisymmetrically"}, {"frequency_cm-1": 976, "symmetry": "Bu (⊥ b)", "relative_intensity": 25, "raman_active": false, "kinetic_energy": "O 82%, P 17%", "motion": "stretches P–O"}, {"frequency_cm-1": 991, "symmetry": "Ag", "relative_intensity": null, "raman_active": true, "kinetic_energy": "O 93%", "motion": "stretches P–O"}, {"frequency_cm-1": 1044, "symmetry": "Bu (⊥ b)", "relative_intensity": 53, "raman_active": false, "kinetic_energy": "O 81%, P 19%", "motion": "stretches P–O"}, {"frequency_cm-1": 1072, "symmetry": "Bg", "relative_intensity": null, "raman_active": true, "kinetic_energy": "O 57%, P 43%", "motion": "stretches P–O antisymmetrically"}, {"frequency_cm-1": 1084, "symmetry": "Au (∥ b)", "relative_intensity": 100, "raman_active": false, "kinetic_energy": "O 57%, P 43%", "motion": "stretches P–O antisymmetrically"}, {"frequency_cm-1": 1127, "symmetry": "Ag", "relative_intensity": null, "raman_active": true, "kinetic_energy": "O 72%, P 28%", "motion": "stretches P–O antisymmetrically"}]}, "structure": {"cell": {"a": 14.124, "b": 5.775, "c": 5.036, "beta": 107.42}, "sites": [["Cu", "4e", 0.25, 0.25, 0], ["U", "2c", 0, 0, 0.5], ["P", "4i", 0.3502, 0, 0.5822], ["O", "4i", 0.0928, 0, 0.8365], ["O", "4i", 0.2796, 0, 0.276], ["O", "4i", 0.284, 0, 0.7806], ["O", "8j", 0.0878, 0.2815, 0.3671]], "relaxed_in": "r²SCAN", "starting_structure": "a calculated one from the Materials Project"}, "ground_state": {"method": "r²SCAN", "program": "dft", "energy_above_hull_meV_per_atom": 0, "magnetic_order": "antiferromagnetic"}, "notes_on_the_results": {"notes": ["The Born charges, as means over directions and each element's atoms, are 2.12 for Cu, 5.65 for U, 4.39 for P and −1.87 for O. A line's dipole needn't follow from the mean Born charges, since their principal values run from 1.63 to 2.57 for Cu and from −4.08 to −0.72 for O.", "The remaining notes are on the crystal's structure and ground state.", "Without a U, the gap in r²SCAN of a compound with moments on an open d shell can be several times too narrow."]}, "run_times": {"this_property": ["r²SCAN finite-difference Γ-point phonons with their ground state (30 atoms, 36 k-points, spin-polarised): 51 min on 16 vCPUs (AMD EPYC).", "r²SCAN single point with Berry-phase polarisation, 28 runs (30 atoms, 75 k-points, spin-polarised): 2.2 to 6.0 min each on 16 vCPUs, summing to 1.9 h.", "HSE06 single point (30 atoms, 15 k-points, spin-polarised): 6.3 min on 16 vCPUs (AMD EPYC).", "HSE06 DFPT permittivity and Born charges with their ground state (30 atoms, 15 k-points, spin-polarised): 27 min on 32 vCPUs (AMD EPYC).", "Together these used 61 vCPU-hours."]}}